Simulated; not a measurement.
{"material": "amorphous SiO₂/largely crystalline HfO₂ with an oxide layer of 50% Nd and 50% P", "family": "dipole layers between amorphous silica and largely crystalline hafnia", "design": {"dopant": "Nd", "codopant": "P", "share": 50}, "added_cations_1e14_per_cm2": {"Nd": 3.63, "P": 3.63}, "method": "Learned potentials made this structure. NEP89 quenched the two films, and PET-MAD relaxed them, and then, with every mass set to 25 u, melted the middle of the stack at 5000 K, held it at 3200 K for 4.5 ps, cooled it to 1400 K in 9 ps and then to 100 K, and relaxed it. r²SCAN in our DFT code at 500 eV (PAW, Γ point, dipole correction) then relaxed it for up to 12 steps, towards 0.12 eV/Å. Atoms tagged 0 stayed where the potentials put them, and those tagged 2 moved as one body. The undoped stacks' and crystalline oxides' values were calculated beforehand in our DFT code, with the same PAW files. A threshold shift is the vacuum step of a blank, which is the same stack with a layer of HfO₂, less this stack's. The learned potential is poor for open 4f shells, so it melted La in place of Nd, and only the DFT relaxation tells the two apart. There Nd is trivalent, with its 4f electrons held in the core, so their levels are left out of the gap. In trials with P alone, no chain of bonds joined the silica to the hafnia in 3 of 16 cells. The shift of such a cell is that of two separate faces with the oxide between them, and not of a bonded gate stack.", "check_against_measurements": "This method missed its check: for six elements, differences between mean shifts were 0.32 V off, where 0.25 was allowed and predicting no change gives 0.44. That supports a large change's direction, and not its size. The other quantities are unchecked. No measured shift was compared for Nd. No measured shift was compared for P.", "limits": "There is no silicon channel, gate metal or fixed charge, and the layer was put at the interface by hand. The potentials have no explicit long-range electrostatics. PET-MAD's energies favour large dipoles more than r²SCAN's do, so it probably exaggerates differences between layers. The slab's free faces can set its gap. The melt's height is fixed by an assumed volume for each oxide, which the added thickness mostly repeats.", "note": "This is one small glass. Its step scatters from glass to glass by 0.6 to 1.2 V, depending on the layer, so only the mean of many is a prediction. A state's shares are as our DFT code divides it among the atoms, and another division would give other shares.", "caution": "Some of these results are doubtful; see the notes after them.", "zero_of_the_shifts": "The blank only adds HfO₂ to HfO₂, which should shift nothing, yet its vacuum step lies 0.26 ± 0.05 V from that of the stack with no layer, for an unknown cause. So the zero of these shifts is unsure by about that much, and those from the blank were mostly more negative than the measured ones.", "threshold_shift_of_all_cells_V": {"mean": -0.519, "standard_error": 0.081, "cells": 128, "mean_from_the_stack_with_no_layer": -0.254}, "r2SCAN": {"vacuum_step_hafnia_less_silica_eV": -1.804, "slab_gap_eV": 4.07, "highest_filled_state_shares": {"O": 0.94, "Si": 0.0, "Hf": 0.01, "P": 0.0, "Nd": 0.04}, "lowest_empty_state_shares": {"O": 0.4, "Si": 0.0, "Hf": 0.6, "P": 0.0, "Nd": 0.0}, "threshold_shift_V": 0.211, "largest_force_left_eV_per_angstrom": 0.73, "dopants": {"Nd": {"effective_coordination_number": 4.94, "oxygen_bond_angstrom": 2.363, "share_of_its_oxygens_on_Si": 0.32, "share_of_its_oxygens_on_Hf": 0.37}, "P": {"effective_coordination_number": 3.82, "oxygen_bond_angstrom": 1.539, "share_of_its_oxygens_on_Si": 0.07, "share_of_its_oxygens_on_Hf": 0.4}}, "Si_O_Si_bridges": 45, "oxygens_on_one_Si": 6, "O_O_bonds": 0}, "structure_from_the_learned_potentials": {"cell_angstrom": [10.5, 10.5, 30.0], "elements": "O O O Si O Si O Si O O O Si Si O Si O Si O O Si O O O Si Si O O O Si Si O Si O Si O Si O Si O Si O O Si O Si O O O O Si O O O O O O O O O O Si O Si O Si O O O O O Si O O O O O Hf O Hf Hf Hf Hf O O O O Hf O O Hf O O Hf O O Hf O O Hf O O O Hf O O O O Hf O Hf Hf O O O Hf O Hf O Hf O Hf O O Hf O O O O O O O O O O Hf Hf O Hf O Hf O O Hf O O O O O O O O O P P Nd O Nd O O O P Nd O O Nd O O P", "tags": "000101100101110000010110110111000110101010011011010010101100001101010001111121112211212122222212221121112121221222111212111222212112112122122112111111111111111111111111", "positions_angstrom": [[5.747, 2.725, 7.765], [1.735, 3.892, 5.796], [0.318, 4.396, 7.943], [6.509, 2.78, 9.248], [6.294, 5.914, 7.625], [3.4, 0.938, 12.502], [1.307, 3.963, 10.58], [0.259, 4.372, 6.315], [9.318, 0.576, 5.534], [4.128, 0.858, 13.944], [5.131, 6.697, 5.529], [10.161, 8.696, 11.767], [0.536, 4.982, 9.487], [0.553, 0.092, 14.698], [8.843, 1.992, 6.195], [10.344, 5.91, 5.912], [7.461, 5.685, 8.727], [9.013, 8.357, 6.174], [1.593, 8.544, 7.898], [5.717, 0.306, 10.614], [6.5, 4.325, 5.574], [5.567, 9.256, 10.062], [9.522, 10.147, 12.108], [5.953, 2.95, 6.176], [1.592, 7.955, 9.413], [6.888, 8.945, 16.924], [3.918, 0.04, 8.761], [9.696, 5.36, 10.304], [6.789, 2.315, 12.186], [4.25, 8.955, 9.128], [9.634, 3.344, 5.705], [9.035, 6.769, 6.376], [1.346, 0.962, 8.567], [1.382, 3.168, 12.007], [2.855, 2.54, 12.392], [6.416, 5.857, 5.996], [0.468, 8.65, 10.354], [2.049, 9.017, 6.416], [2.578, 8.962, 14.683], [10.226, 0.905, 8.598], [7.328, 6.434, 10.138], [4.352, 7.884, 7.868], [3.193, 3.701, 6.524], [1.421, 6.342, 9.364], [8.539, 6.11, 11.197], [0.735, 9.336, 5.558], [3.048, 8.336, 10.035], [9.859, 5.077, 14.852], [9.304, 1.963, 7.764], [1.447, 9.674, 13.77], [8.743, 6.346, 7.949], [9.842, 10.011, 7.871], [0.41, 1.923, 12.086], [4.4, 3.028, 5.611], [6.521, 0.679, 11.984], [3.531, 5.275, 7.005], [6.137, 3.081, 10.849], [3.184, 6.6, 16.668], [7.236, 1.981, 5.86], [2.794, 10.474, 6.523], [9.833, 9.723, 6.271], [7.792, 6.409, 5.421], [9.551, 1.202, 11.637], [6.533, 1.13, 9.435], [3.943, 6.858, 6.631], [9.614, 1.096, 10.044], [7.516, 4.09, 9.044], [9.066, 7.54, 11.754], [2.828, 7.73, 5.818], [3.059, 2.506, 7.646], [2.815, 0.906, 7.876], [4.22, 0.751, 11.138], [3.991, 8.462, 19.001], [2.185, 5.684, 19.942], [2.102, 9.928, 17.213], [2.202, 2.828, 20.926], [0.536, 5.683, 24.149], [4.062, 3.108, 18.987], [3.711, 10.35, 15.946], [9.292, 9.164, 18.859], [2.287, 8.347, 23.044], [7.534, 5.683, 24.149], [0.485, 7.834, 18.814], [8.428, 2.239, 12.148], [7.536, 6.936, 22.565], [7.84, 0.012, 19.35], [9.285, 8.346, 23.047], [0.907, 2.034, 18.416], [7.533, 4.212, 22.761], [5.782, 3.096, 23.051], [0.534, 9.462, 22.761], [9.283, 4.535, 24.576], [7.536, 0.431, 24.155], [7.533, 1.685, 22.573], [5.75, 6.706, 16.477], [0.535, 0.43, 24.155], [5.79, 9.784, 24.576], [2.285, 4.533, 24.578], [2.054, 9.235, 19.109], [9.28, 8.111, 20.923], [7.538, 9.464, 22.758], [0.233, 10.172, 19.908], [7.68, 6.662, 20.469], [4.606, 5.927, 18.588], [5.78, 1.728, 24.527], [5.738, 8.168, 20.861], [2.283, 6.976, 24.516], [0.662, 1.55, 20.371], [5.785, 6.978, 24.518], [4.034, 5.683, 24.147], [5.716, 4.221, 19.292], [4.031, 4.21, 22.758], [9.283, 9.782, 24.579], [9.286, 1.726, 24.527], [0.478, 6.676, 20.503], [4.898, 0.003, 17.498], [5.926, 9.429, 18.898], [2.282, 1.723, 24.529], [0.723, 0.925, 16.526], [5.782, 4.538, 24.573], [3.986, 1.728, 20.458], [5.848, 2.918, 20.91], [0.682, 8.39, 13.032], [2.283, 3.093, 23.054], [0.534, 6.935, 22.563], [4.035, 6.936, 22.563], [2.287, 9.781, 24.574], [3.97, 5.382, 13.968], [9.287, 6.976, 24.521], [5.575, 0.486, 20.204], [9.317, 2.334, 20.823], [0.535, 1.683, 22.572], [2.279, 8.081, 20.926], [2.602, 0.386, 20.112], [9.283, 3.095, 23.052], [4.069, 6.978, 20.419], [4.032, 1.684, 22.571], [5.788, 8.347, 23.044], [5.768, 5.591, 20.704], [4.037, 0.43, 24.154], [4.039, 9.463, 22.76], [9.361, 5.574, 20.53], [7.469, 1.608, 20.422], [0.535, 4.21, 22.761], [2.144, 10.425, 12.5], [5.064, 8.81, 15.222], [7.74, 3.967, 16.553], [7.261, 7.546, 14.802], [0.024, 2.643, 15.356], [2.726, 1.656, 16.054], [7.442, 2.956, 18.805], [1.049, 4.098, 13.354], [6.303, 8.158, 15.787], [0.428, 4.015, 14.88], [2.331, 6.6, 14.419], [9.733, 4.175, 18.141], [7.448, 5.138, 14.485], [4.681, 4.484, 16.699], [7.445, 5.302, 18.64], [7.567, 7.975, 19.003], [4.497, 5.966, 17.029], [1.92, 4.079, 18.238], [9.842, 10.24, 17.31], [8.065, 5.214, 12.402], [4.046, 3.233, 14.654], [6.255, 3.043, 13.519], [1.66, 4.499, 15.698], [8.258, 4.115, 17.962]]}, "structure_after_r2SCAN": {"cell_angstrom": [10.5, 10.5, 30.0], "elements": "O O O Si O Si O Si O O O Si Si O Si O Si O O Si O O O Si Si O O O Si Si O Si O Si O Si O Si O Si O O Si O Si O O O O Si O O O O O O O O O O Si O Si O Si O O O O O Si O O O O O Hf O Hf Hf Hf Hf O O O O Hf O O Hf O O Hf O O Hf O O Hf O O O Hf O O O O Hf O Hf Hf O O O Hf O Hf O Hf O Hf O O Hf O O O O O O O O O O Hf Hf O Hf O Hf O O Hf O O O O O O O O O P P Nd O Nd O O O P Nd O O Nd O O P", "tags": "000101100101110000010110110111000110101010011011010010101100001101010001111121112211212122222212221121112121221222111212111222212112112122122112111111111111111111111111", "positions_angstrom": [[5.747, 2.725, 7.765], [1.735, 3.892, 5.796], [0.318, 4.396, 7.943], [6.571, 2.753, 9.219], [6.294, 5.914, 7.625], [3.546, 0.997, 12.261], [1.371, 3.936, 10.45], [0.259, 4.372, 6.315], [9.318, 0.576, 5.534], [4.274, 0.922, 13.693], [5.131, 6.697, 5.529], [10.23, 8.662, 11.726], [0.577, 4.997, 9.45], [0.955, 0.128, 14.356], [8.843, 1.992, 6.195], [10.344, 5.91, 5.912], [7.461, 5.685, 8.727], [9.013, 8.357, 6.174], [1.593, 8.544, 7.898], [5.89, 0.296, 10.519], [6.5, 4.325, 5.574], [5.626, 9.255, 10.0], [9.637, 10.113, 12.12], [5.953, 2.95, 6.176], [1.63, 7.948, 9.397], [7.359, 9.231, 16.559], [3.918, 0.04, 8.761], [9.755, 5.377, 10.279], [6.926, 2.26, 12.166], [4.272, 8.964, 9.119], [9.634, 3.344, 5.705], [9.035, 6.769, 6.376], [1.346, 0.962, 8.567], [1.468, 3.161, 11.867], [2.954, 2.567, 12.217], [6.416, 5.857, 5.996], [0.461, 8.633, 10.28], [2.049, 9.017, 6.416], [2.927, 8.905, 14.341], [10.226, 0.905, 8.598], [7.374, 6.462, 10.128], [4.352, 7.884, 7.868], [3.193, 3.701, 6.524], [1.485, 6.338, 9.341], [8.588, 6.1, 11.172], [0.735, 9.336, 5.558], [3.078, 8.335, 10.034], [10.047, 5.157, 14.714], [9.304, 1.963, 7.764], [1.783, 9.626, 13.463], [8.743, 6.346, 7.949], [9.842, 10.011, 7.871], [0.543, 1.883, 11.985], [4.4, 3.028, 5.611], [6.692, 0.618, 11.901], [3.531, 5.275, 7.005], [6.266, 3.007, 10.833], [3.472, 6.626, 16.177], [7.236, 1.981, 5.86], [2.794, 10.474, 6.523], [9.833, 9.723, 6.271], [7.792, 6.409, 5.421], [9.652, 1.165, 11.639], [6.696, 1.104, 9.331], [3.943, 6.858, 6.631], [9.607, 1.062, 10.044], [7.516, 4.09, 9.044], [9.145, 7.5, 11.79], [2.828, 7.73, 5.818], [3.059, 2.506, 7.646], [2.815, 0.906, 7.876], [4.445, 0.92, 10.954], [4.211, 8.335, 18.577], [2.406, 5.632, 19.544], [2.353, 9.939, 16.815], [2.475, 2.77, 20.427], [0.78, 5.614, 23.682], [4.37, 3.016, 18.446], [3.97, 10.406, 15.606], [9.511, 9.106, 18.33], [2.531, 8.278, 22.577], [7.779, 5.615, 23.682], [0.714, 7.769, 18.327], [8.561, 2.2, 12.213], [7.78, 6.867, 22.098], [8.104, -0.083, 18.988], [9.529, 8.278, 22.58], [1.113, 1.996, 18.04], [7.778, 4.143, 22.294], [6.026, 3.027, 22.584], [0.778, 9.393, 22.294], [9.528, 4.467, 24.109], [7.781, 0.362, 23.688], [7.777, 1.616, 22.106], [5.922, 7.227, 16.579], [0.779, 0.362, 23.688], [6.034, 9.715, 24.109], [2.529, 4.465, 24.111], [2.285, 9.162, 18.668], [9.515, 8.05, 20.455], [7.782, 9.396, 22.29], [0.471, 10.084, 19.431], [7.905, 6.61, 20.009], [4.709, 5.717, 18.106], [6.024, 1.659, 24.06], [5.996, 8.085, 20.401], [2.528, 6.907, 24.049], [0.91, 1.437, 19.948], [6.029, 6.91, 24.052], [4.278, 5.614, 23.68], [6.007, 4.138, 18.824], [4.276, 4.141, 22.292], [9.527, 9.714, 24.112], [9.531, 1.657, 24.06], [0.674, 6.634, 20.039], [5.096, -0.051, 17.223], [6.186, 9.365, 18.529], [2.527, 1.655, 24.062], [0.978, 0.956, 16.166], [6.027, 4.469, 24.106], [4.245, 1.648, 19.96], [6.078, 2.858, 20.438], [0.899, 8.35, 12.86], [2.527, 3.024, 22.586], [0.779, 6.866, 22.096], [4.28, 6.867, 22.096], [2.532, 9.712, 24.107], [3.821, 5.302, 13.394], [9.532, 6.908, 24.054], [5.842, 0.403, 19.844], [9.575, 2.256, 20.408], [0.779, 1.614, 22.104], [2.494, 8.015, 20.476], [2.846, 0.304, 19.687], [9.527, 3.027, 22.585], [4.256, 6.87, 19.95], [4.276, 1.616, 22.104], [6.032, 8.278, 22.577], [6.009, 5.531, 20.2], [4.281, 0.362, 23.687], [4.284, 9.394, 22.293], [9.576, 5.512, 20.128], [7.731, 1.527, 20.002], [0.779, 4.142, 22.294], [2.393, 10.376, 12.155], [5.51, 9.071, 14.859], [8.185, 3.724, 16.187], [7.505, 7.455, 14.663], [0.2, 2.664, 15.098], [2.999, 1.757, 15.821], [7.777, 2.898, 18.449], [1.119, 4.148, 13.155], [6.66, 8.361, 15.536], [0.583, 4.06, 14.687], [2.352, 6.568, 14.138], [10.075, 4.171, 17.831], [7.641, 5.086, 14.408], [5.358, 4.841, 15.928], [7.729, 5.226, 18.136], [7.819, 7.882, 18.516], [4.812, 6.121, 16.604], [2.201, 3.964, 17.93], [10.096, 10.242, 16.862], [8.101, 5.138, 12.314], [4.212, 3.322, 14.332], [6.364, 3.009, 13.478], [1.846, 4.508, 15.487], [8.614, 4.015, 17.595]]}, "notes_on_the_results": {"known_limit": "Where our DFT code holds a lanthanide's 4f shell in the core, it uses pslibrary's PAW files with an added f projector. That projector was set by agreement with VASP, so a repeat in VASP isn't wholly independent. "}, "run_times": ["melt and quench of 2 cells with the learned potential PET-MAD, 64 runs (168 atoms): 2,090 to 5,038 s each on 4 vCPUs (AMD EPYC, Intel Xeon).", "r²SCAN relaxation in our DFT code, 128 runs (168 atoms): 156 to 801 s each on 16 vCPUs (AMD EPYC, Intel Xeon).", "HSE06 single point in our DFT code, 4 runs (168 atoms): 459 to 855 s each on 16 vCPUs (AMD EPYC, Intel Xeon)."]}